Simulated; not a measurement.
{"property": "capture of carriers at a defect's level", "host": "Hf₀.₅Zr₀.₅O₂ in hafnia's polar orthorhombic form, with Hf and Zr in alternate (001) planes", "formula": "HfZrO4", "space_group": "Pc", "defect": "C on a site of O next to Mg on a site of Hf", "symbol": "C_O–Mg_Hf", "level": "(-2/-3)", "lies_on": "site 4 of O's 4 kinds (2 Hf and 2 Zr at a mean 2.19 Å in the crystal)", "method": "Every value is calculated by DFT, and not measured, in our plane-wave PAW DFT code. Each is under its method's name: the screened hybrid HSE06; DD-r²SCAN, which is r²SCAN with a share of 1/ε∞ = 0.205 of unscreened exact exchange; the middle-range hybrid HISS; or plain r²SCAN, whose gap is too narrow. The cell has 144 sites, on r²SCAN's lattice, with one mean-value k-point and smooth cutoffs centred on 510 eV (HSE06 and HISS) and 540 eV (DD-r²SCAN and r²SCAN). Each charge's start came from a search of many sites, shapes and spins in r²SCAN and HSE06, on an earlier build. HSE06 relaxed those starts. To find two states that a downhill path joins, one charge's structure is then given the other charge and relaxed. Each method relaxed both states at those spins, and followed each along the line through the minima, with closed shells kept unpolarised. Lower electronic states were searched for at both minima's structures, and not at the other points. The points take a looser SCF tolerance than the default, which moved a test's energy by under 0.2 meV. Where the carrier leaves its orbital on the defect, the difference of the two curves is extended as a straight line. Levels have Kumagai and Oba's correction (Phys. Rev. B 89, 195205), and count from that method's own band edges. The ions beyond the cell are added, as a second vibration that a point charge displaces, to the relaxation energies, Huang–Rhys factors, light, barriers and cross-sections. Cross-sections follow Alkauskas, Yan and Van de Walle (Phys. Rev. B 90, 075202), on each method's anharmonic curves. All take HSE06's electron–phonon coupling with the bands within 26 meV of the edge, uncorrected for the cell's charge, and a point charge's Sommerfeld factor at HSE06's harmonic mean mass. That analysis is by our own code. There is no spin–orbit coupling, dispersion term, vibrational entropy or narrowing of the gap by vibrations.", "lab_check": {"result": "This kind missed most of the marks that were set before it was compared with measurements. Only its levels passed. The figures are HSE06's, mostly for Si, Ge and GaN, and no gate oxide or silicon nitride was checked.", "levels": "Passed in HSE06 and DD-r²SCAN, and missed in the other two. 55 of 57 were found, and missed by 0.13 eV on average (10% of the gap), and by up to 0.67. DD-r²SCAN's missed by 0.13, HISS's by 0.18 and r²SCAN's by 0.28. Differences within a host missed by 0.14 eV, which is 90% of their mean size, though those over 0.2 eV had the right sign in 93% of pairs. The only three in oxides (Ga₂O₃ and ZnO) were all about 0.4 eV too shallow (34 to 71% of their depth). HSE06's gaps of GaN and AlN are 8% too narrow, and the other hybrids' 5 to 16% too wide. Oxides' gaps may be further off.", "relaxation_energies": "Missed. 20 were too large by 0.17 eV on average (53% of the measured mean), as an offset and not a factor, and the other hybrids' were larger still. In GaN about 0.07 eV of that comes from how the measured ones are defined. Changes within a host were good to 28%, and those over 0.1 eV had the right sign in 96% of pairs. Ten phonon energies were 37% too low, largely as they leave out the ions beyond the cell.", "light": "Missed. All 16 energies were too low, by 0.45 eV on average (17%; DD-r²SCAN's missed by 12% and HISS's by 11%) and by up to 1.3 in ZnO, though changes over 0.2 eV within a host all had the right sign. Ten widths in GaN were within 11% on average, but their order was unreliable.", "cross_sections": "Missed badly. 30 of 44 got a value. The 16 that release under three times their relaxation energy were off by a median factor of 10, and by up to 10⁵. The other 14 were off by a median factor of about 6,000, and by up to 10¹⁰ or more, nearly all too low, as were all 7 at attractive centres.", "barriers": "Missed. The cross-sections' own had a value for only 11, which missed by 0.02 eV on average, or as much as their size. Of the 16 classical barriers on the curves, 8 were under 0.1 eV, and the rest were 0.12 to 2.3 eV. So a high barrier or a small cross-section here doesn't show that the real capture is slow."}, "known_error": "A random sample, of 69 levels of 25 defects, was repeated in HSE06 in a cell about twice as large, at one k-point. In gaps over 2 eV the levels moved by 0.3% of the gap on average, the relaxation energies by 1.5% of their mean and the barriers by 5% of theirs. In narrower gaps those were 1.3%, 7% and 27%, the last mostly in a few cases. Cross-sections typically moved under twofold, but at worst by over 10⁵ (in Ge). By the later, fuller set of those repeats, about one in nine distances between the minima, and one in seven Huang–Rhys factors, moved by 10% or more. Searching 26 crossings in all coordinates changed their barriers by about 20% of their mean, and lowered 5 by over 0.1 eV. In a small cell, VASP's HSE06 repeated 172 sums of the two relaxation energies to 0.3% of their mean in the wider gaps, and to 0.5% in the narrower. In one more it ended in another electronic state, and was 55% higher. A barrier that rests on an extended curve is rough. Searching 61 defects again, with three times the random moves, found a lower state at 7 of their 183 stable charges (4%).", "definitions": "Q is the mass-weighted distance along the straight line from the higher charge's minimum (x = 0) to the lower's (x = 1). A charge's relaxation energy is its energy at the other's structure above its own minimum. Its phonon energy is from the cell's curvature along Q about that minimum, and its Huang–Rhys factor counts the phonons in its relaxation. A barrier on the curves is the least classical energy at which the two states meet, with the carrier at its band's edge. Tunnelling or a crossing off the line can make a real activation energy far lower, and a repulsive centre's field adds to it. Marcus's is (released − λ)²/4λ, for the mean relaxation energy λ, where the two are within twofold. A capture is inverted if it releases more than the final charge's relaxation energy. Light's energies are vertical ones, between the level and that band's edge. They're given where they lie in the gap and both charges keep the carrier on the defect, and don't show that it glows. A width is at half height, for a Gaussian. It takes one vibration along the line for all those in the cell, and so is narrower than they would give wherever soft and stiff ones both take part. A cross-section is for direct capture by many phonons alone, into one final structure, and is the coefficient over √(3kT/m), with the density-of-states mass. It leaves out capture through excited or hydrogen-like states, other vibrations, Auger capture and light, so a real one can be far larger. The carrier is taken to be in its band, though many oxides trap holes by themselves. A host's atom between the sites, with an empty site beside it, has sometimes just swung aside by about 1 Å, with its bonds whole. A small v is a vacancy.", "notes_with_values_in_HSE06_unless_they_name_another_method": ["In this host HSE06 traps a hole with no defect, about 0.35 eV from its band's edge. So a defect binds one only by as much as its level is deeper than that.", "Some of these results are doubtful; see the notes after them."], "band_gap_eV": {"HSE06": 5.62, "DD-r²SCAN": 6.33, "HISS": 6.49, "r²SCAN": 4.47}, "level_above_valence_band_eV": {"HSE06": 3.35, "DD-r²SCAN": 3.55, "HISS": 3.85, "r²SCAN": 2.48}, "distance_between_the_minima_u½Å": {"HSE06": 4.88, "DD-r²SCAN": 4.82, "HISS": 4.89, "r²SCAN": 4.69}, "longest_move_of_an_atom_Å": {"HSE06": 0.7, "DD-r²SCAN": 0.68, "HISS": 0.69, "r²SCAN": 0.66}, "part_of_each_relaxation_energy_from_ions_beyond_the_cell_eV": 0.29, "states": [{"charge": -2, "net_spin_μB": 0, "structure_in_HSE06": "One C lies 0.78 Å from a 4-fold site of O, with 1 O at 1.58 Å, 1 Hf at 2.08 Å and 2 Zr at 2.21 to 2.26 Å. One Mg lies on a 7-fold site of Hf, with 6 O at 2.01 to 2.41 Å. Those two atoms are 3.09 Å apart.", "relaxation_energy_eV": {"HSE06": 1.47, "DD-r²SCAN": 1.43, "HISS": 1.48, "r²SCAN": 1.28}, "phonon_energy_meV": {"HSE06": 56, "DD-r²SCAN": 53, "HISS": 56, "r²SCAN": 50}, "Huang_Rhys_factor": {"HSE06": 24.0, "DD-r²SCAN": 25.0, "HISS": 25.0, "r²SCAN": 24.0}}, {"charge": -3, "net_spin_μB": 1, "structure_in_HSE06": "One C lies on a 4-fold site of O, with 1 Hf at 2.12 Å, 2 Zr at 2.14 to 2.15 Å, 1 Mg at 2.34 Å and 3 O at 2.58 to 2.70 Å. One Mg lies on a 7-fold site of Hf, with 6 O at 2.02 to 2.54 Å and 1 C at 2.34 Å. Those two atoms are 2.34 Å apart.", "relaxation_is_a_rough_one_from_an_extended_curve_in": "HSE06, DD-r²SCAN, HISS and r²SCAN", "relaxation_energy_eV": {"HSE06": 3.06, "DD-r²SCAN": 3.29, "HISS": 3.47, "r²SCAN": 2.85}, "phonon_energy_meV": {"HSE06": 36, "DD-r²SCAN": 37, "HISS": 37, "r²SCAN": 36}, "Huang_Rhys_factor": {"HSE06": 80.0, "DD-r²SCAN": 85.0, "HISS": 89.0, "r²SCAN": 75.0}}], "electron_capture": {"reaction": "C_O–Mg_Hf(-2) + e⁻ → C_O–Mg_Hf(-3)", "centre": "repulsive", "energy_released_eV": {"HSE06": 2.27, "DD-r²SCAN": 2.78, "HISS": 2.64, "r²SCAN": 1.99}, "barrier_rests_on_an_extended_curve_in": "HSE06, DD-r²SCAN and HISS", "barrier_on_the_curves_eV": {"DD-r²SCAN": 0.04}, "absorbed_light_that_frees_the_carrier_eV": {"HSE06": 3.74, "DD-r²SCAN": 4.21, "HISS": 4.12, "r²SCAN": 3.27}, "doubts_on_the_cross_section": "The coupling along the line is very weak, as it is where symmetry forbids it, so other vibrations, or a band just past the edge, may carry the capture.", "direct_multiphonon_cross_section_at_300_K_cm²": {"HSE06": 5.9e-21, "DD-r²SCAN": 6.1e-20, "HISS": 8e-21, "r²SCAN": 3.4e-21}, "its_range_among_the_hybrids_in_decades": 1.0, "in_HSE06": {"coupling_eV_per_u½Å": 0.0032, "coupling_taken_at": "C_O–Mg_Hf(-3)", "Sommerfeld_factor_at_300_K": 0.0004, "coefficient_at_300_K_cm³_per_s": 5.1e-14, "cross_section_cm²": {"150 K": 1.5e-22, "450 K": 3.9e-20}, "its_activation_energy_near_300_K_eV": 0.13}}, "hole_capture": {"reaction": "C_O–Mg_Hf(-3) + h⁺ → C_O–Mg_Hf(-2)", "centre": "attractive", "energy_released_eV": {"HSE06": 3.35, "DD-r²SCAN": 3.55, "HISS": 3.85, "r²SCAN": 2.48}, "barrier_on_the_curves_eV": {"HSE06": "not found, as the level stops moving", "DD-r²SCAN": "not found, as the level stops moving", "HISS": "not found, as the level stops moving", "r²SCAN": "not found, as the level stops moving"}, "emitted_light_eV": {"HSE06": 1.88, "DD-r²SCAN": 2.12, "HISS": 2.38, "r²SCAN": 1.19}, "its_width_at_0_K_eV": {"HSE06": 0.42, "DD-r²SCAN": 0.42, "HISS": 0.43, "r²SCAN": 0.41}, "no_cross_section": "The curves give none."}, "agreement_between_methods": {"the_level_lies": {"in the gap's upper half": "HSE06, DD-r²SCAN, HISS and r²SCAN"}, "the_electron's_capture_is": {"not inverted": "HSE06, DD-r²SCAN, HISS and r²SCAN"}, "the_hole's_capture_is": {"inverted": "HSE06, DD-r²SCAN, HISS and r²SCAN"}, "range_of_λ_among_the_hybrids_as_percent_of_its_mean": 9}, "atoms_in_HSE06": {"orbital_that_takes_the_carrier": "By Löwdin's projections at x = 0.5 and one k-point, which can make like atoms differ, it has 50% on C1 (mostly p), 12% on O1 (mostly p), 9% on Zr2 (mostly d) and 6% on Zr1 (mostly d), and 1% on the half of the atoms that is furthest from the defect.", "bonds_and_near_distances_that_change_most_Å_from_-2_to_-3": ["O1–C1 1.578 → 2.775", "C1–Mg1 3.088 → 2.342", "Zr4–O1 2.418 → 2.154", "Zr3–O1 2.181 → 2.010", "O6–Mg1 2.221 → 2.369", "O7–Mg1 2.407 → 2.544"], "columns": "atom | place at x = 0, in Å from the defect's middle | move to x = 1, in Å | moments at x = 0 and 1, in μB | Bader charges likewise", "nearest_atoms": ["C1 | 0.84 -1.02 0.80 | -0.40 0.49 -0.29 | 0.00 0.55 | -0.99 -1.53", "Mg1 | -0.84 1.02 -0.80 | 0.05 0.04 0.10 | 0.00 0.05 | 1.77 1.76", "O1 | 1.95 -2.11 1.07 | 0.43 -0.35 -0.09 | 0.00 0.03 | -1.23 -1.36", "O2 | -1.74 2.63 -1.58 | 0.01 -0.01 0.02 | 0.00 0.00 | -1.42 -1.42", "Hf1 | 1.81 -1.38 -1.00 | 0.01 0.00 0.15 | 0.00 0.04 | 2.56 2.63", "O3 | -0.21 1.84 1.05 | -0.01 0.19 0.02 | 0.00 0.02 | -1.41 -1.38", "O4 | -2.12 -0.11 0.45 | -0.14 0.08 -0.02 | 0.00 0.03 | -1.43 -1.41", "Zr1 | -1.11 -1.45 1.75 | -0.04 0.07 -0.07 | 0.00 0.04 | 2.59 2.58", "O5 | 0.94 2.02 -1.64 | 0.00 0.01 0.00 | 0.00 0.00 | -1.39 -1.40", "O6 | 0.28 -0.42 -2.06 | 0.05 -0.05 -0.06 | 0.00 0.05 | -1.43 -1.40", "Zr2 | 1.52 0.91 1.75 | -0.05 0.00 -0.05 | 0.00 0.08 | 2.59 2.56", "O7 | -2.45 -0.16 -2.15 | -0.01 -0.02 -0.02 | 0.00 0.00 | -1.38 -1.37", "O8 | 0.22 -0.41 3.15 | 0.04 -0.05 -0.08 | 0.00 0.03 | -1.37 -1.38", "O9 | 3.21 -0.06 0.42 | -0.04 -0.04 0.02 | 0.00 0.01 | -1.37 -1.38", "Zr3 | 1.43 -4.12 1.75 | 0.06 0.02 -0.02 | 0.00 0.01 | 2.71 2.72", "Zr4 | 4.16 -1.36 1.72 | -0.02 -0.08 -0.01 | 0.00 0.00 | 2.71 2.73"]}, "curves_in_HSE06": {"columns": "x | Q in u½Å | the cell's energy in eV above its own minimum, of C_O–Mg_Hf(-2) | of C_O–Mg_Hf(-3). Brackets mark a point that the curve leaves out, as one charge's electrons are changing their state there or before it, and a dash one that wasn't obtained.", "points": ["-0.36 | -1.77 | 2.695 | (5.218)", "-0.30 | -1.45 | 1.459 | (3.982)", "-0.22 | -1.06 | 0.608 | (3.130)", "-0.19 | -0.94 | 0.452 | (2.974)", "0.00 | 0.00 | 0.000 | (2.498)", "0.17 | 0.81 | 0.130 | 2.110", "0.33 | 1.63 | 0.355 | 1.459", "0.50 | 2.44 | 0.567 | 0.847", "0.67 | 3.25 | 0.751 | 0.386", "0.83 | 4.07 | 0.938 | 0.099", "1.00 | 4.88 | 1.185 | 0.000", "1.20 | 5.85 | 1.640 | 0.154", "1.39 | 6.78 | (2.277) | 0.622", "1.57 | 7.68 | (3.144) | 1.430", "1.75 | 8.55 | – | 2.651"]}, "host_crystal": {"primitive_cell_Å": ["0.0000 5.0511 0.0000", "-0.0077 0.0000 5.0781", "5.2654 0.0000 -0.0080"], "supercell_matrix": [[-2, 1, -1], [1, -2, -1], [-1, -2, 1]], "nearest_image_Å": 12.5, "means_over_directions_in_r²SCAN": {"optical_permittivity": 4.88, "static_permittivity": 23.6, "mean_longitudinal_optical_phonon_meV": 83}, "masses_of_one_band_and_valley_in_HSE06": {"electron": {"density_of_states": 1.8, "harmonic_mean": 1.8}, "hole": {"density_of_states": 2.5, "harmonic_mean": 1.7}}}, "notes_on_the_results": {"notes_with_values_in_HSE06_unless_they_name_another_method": ["This C_O–Mg_Hf(-2) lies 0.58 eV above the lowest that was found at that charge, which lies on site 2 of O's 4 kinds (2 Hf and 1 Zr at a mean 2.11 Å in the crystal). The level between the two charges' lowest states, which needs a change of site, is at 3.93 eV from the valence band's edge.", "At the other charge's structure C_O–Mg_Hf(-2) has a lower electronic state than the one whose values are given: by 0.34 eV in HSE06 (net spin 2 μB), 0.49 eV in DD-r²SCAN (net spin 2 μB), 0.47 eV in HISS (net spin 2 μB) and 0.33 eV in r²SCAN (net spin 2 μB).", "C_O–Mg_Hf(-3) is never the lowest charge (a negative U), by at least 0.15 eV: -2 and -4 are equal at 3.78 eV from the valence band's edge, though their lowest states and its own aren't all on one kind of site.", "In the search for starts this pair at -3 lay above its separated parts at every Fermi level, so there it isn't bound, and would last only while they can't move.", "In HSE06, DD-r²SCAN, HISS and r²SCAN the level stops moving along the line before it reaches the valence band. An excited state, which an extended curve may follow, or other motions could still take it there, so this doesn't show that holes are captured slowly.", "In HSE06, DD-r²SCAN, HISS and r²SCAN an atom moves by over 0.6 Å, so one straight vibration describes the change only roughly."]}, "run_times": ["HSE06 relaxation and search for lower electronic states in our DFT code, 4 runs (144 atoms): 30 to 46 s each on one H100.", "HSE06 in our DFT code: both charges' relaxations, the points of both curves, and the searches for lower electronic states (144 atoms): 340 s on one H100.", "HSE06 relaxation of the perfect supercell, and band edges in the primitive cell, in our DFT code (144 atoms): 24 s on one H200.", "HSE06 electron–phonon couplings with the band edges in our DFT code (144 atoms): 105 s on one H100.", "DD-r²SCAN in our DFT code: both charges' relaxations, the points of both curves, and the searches for lower electronic states (144 atoms): 358 s on one H100.", "DD-r²SCAN relaxation of the perfect supercell, and band edges in the primitive cell, in our DFT code (144 atoms): 24 s on one H200.", "HISS in our DFT code: both charges' relaxations, the points of both curves, and the searches for lower electronic states (144 atoms): 457 s on one H100.", "HISS relaxation of the perfect supercell, and band edges in the primitive cell, in our DFT code (144 atoms): 34 s on one H200.", "r²SCAN in our DFT code: both charges' relaxations, the points of both curves, and the searches for lower electronic states (144 atoms): 1,414 s on 32 vCPUs (Intel Xeon 6975P-C).", "r²SCAN relaxation of the perfect supercell, and band edges in the primitive cell, in our DFT code (144 atoms): 17 s on 32 vCPUs (AMD EPYC)."]}